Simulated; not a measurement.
{"formula": "Zr2Ni2InBi", "space_group": "I-42d", "property": "electric field gradients and quadrupole couplings", "method": {"name": "r²SCAN", "program": "our DFT code", "known_error": "In our tests on 74 crystals, 83 quadrupole couplings of various elements lay typically 10% from the measured ones, and within 25% four times in five, though small ones can be far off."}, "notes": ["The gradients are for atoms at rest. Vzz is the tensor's principal value of largest size. A coupling is the size of eQVzz/h, for the isotope's tabulated quadrupole moment Q (Stone, IAEA, INDC(NDS)-0833, 2021, and for Bi arXiv:2503.19488). The gradients are calculated with harder PAW data than usual, which can change the gradients at elements other than Bi by about a tenth.", "Spin–orbit coupling is left out, which can move the gradients at and beside In and Bi. In our tests it moved some heavy elements' by next to nothing, and Bi's in Bi₂Se₃ by over half.", "The gradient at Ni is less sure than the known error says. In our repeats of gradients over 0.3 × 10²¹ V/m² that passed our other checks, our DFT code's and VASP's sizes differed by over a quarter at 17 of 48 sites of Ni and 12 of 44 of Ir, against 4% of all others.", "The remaining notes are on the crystal's structure and ground state.", "Without spin–orbit coupling, the gap in r²SCAN of a compound of Pb, Bi or Po can be far wider than the real one, as it is in PbTe and Bi₂Te₃."], "caution": "Some of these results are doubtful; see the notes after them.", "structure": {"cell": {"a": 6.171, "c": 12.371}, "sites": [["Zr", "8c", 0, 0, 0.2443], ["Ni", "8d", 0.2502, 0.25, 0.125], ["In", "4a", 0, 0, 0], ["Bi", "4b", 0, 0, 0.5]], "relaxed_in": "r²SCAN", "starting_structure": "a calculated one from the Open Quantum Materials Database"}, "values": {"sites": {"Zr": {"Vzz_1e21_V_per_m2": -3.23, "asymmetry": 0.94, "isotope": "91Zr", "quadrupole_coupling_size_MHz": 13.7, "highest_NQR_line_MHz": 3.67}, "Ni": {"Vzz_1e21_V_per_m2": -3.3, "asymmetry": 0.93, "isotope": "61Ni", "quadrupole_coupling_size_MHz": 12.9, "highest_NQR_line_MHz": 7.35}, "In": {"Vzz_1e21_V_per_m2": -1.46, "asymmetry": 0.0, "isotope": "115In", "quadrupole_coupling_size_MHz": 27.2, "highest_NQR_line_MHz": 4.53}, "Bi": {"Vzz_1e21_V_per_m2": 6.79, "asymmetry": 0.0, "Vzz_axis": "along c", "isotope": "209Bi", "quadrupole_coupling_size_MHz": 69.3, "highest_NQR_line_MHz": 11.5}}}, "ground_state": {"method": "r²SCAN", "program": "our DFT code", "energy_above_hull_meV_per_atom": 0, "magnetic_order": "none"}, "notes_on_the_results": {"notes": ["By Löwdin's projections, Bi's p orbital along the axis of Vzz holds 1.25 electrons, and the two across it 1.25 each on average. These counts move charge from anions to cations, so they compare only between sites with like neighbours, and to about 0.03 electron. In our tests an imbalance of under 0.2 electron followed the gradient poorly.", "Where the asymmetry is near 1, Vzz's sign and axis say little."]}, "run_times": {"this_property": ["Our DFT code, r²SCAN single point with electric field gradients (12 atoms, 144 k-points, 800 eV cutoff): 40 s on 4 vCPUs (AMD EPYC).", "Our DFT code, r²SCAN single point (12 atoms, 144 k-points): 24 s on 4 vCPUs (AMD EPYC).", "Together these used 4.3 vCPU-minutes."]}}